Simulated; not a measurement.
{"step": "Si• + H₂ → Si–H + H", "site": "a dangling bond on Si, backed by two Si and one O", "place": "0.5 Å into the Si from interface 1, the upper (001) face of Si under SiO₂", "stack": "La-doped HfO₂/SiO₂ on Si(001)", "series": ["the step X• + H₂ → X–H + H (X is the site's own atom), at the dangling bonds in a stack of La-doped HfO₂/SiO₂ on Si(001)"], "model": "The clean cell has 287 atoms and is 10.9 × 10.9 Å in the plane. It repeats 16 Å of Si, 6 Å of amorphous SiO₂, 11 Å of amorphous HfO₂ and 6 Å of amorphous SiO₂, with no vacuum. The cell is a periodic stack of 16 Å of Si(001), at its own r²SCAN lattice in the plane, and 11 Å of amorphous HfO₂, of about 9.0 g/cm³, with 6 Å of amorphous SiO₂ between them on each side. Two La atoms (1.7×10¹⁴ cm⁻²) lie at each interface of the SiO₂ with the HfO₂, as a dipole layer. The channel's two faces have 24 Si–O and 4 Si–H bonds, and 2 Si–Si between their own atoms. The film has just enough oxygen to close every shell. The learned potentials NEP89 and PET-MAD melted the film and cooled it over about 160 ps, with restraints that kept the faces' chosen bonds, the layers and a small dipole, and kept it from crystallising. It was chosen from several such quenches for a clean gap and a weak field in the channel, in r²SCAN. r²SCAN made and undid 24 defects in it, to let it settle, and relaxed its atoms and its period. A real interface has many local structures, and this is only one model.", "method": "Plane-wave PAW DFT in our DFT code, with waves that fade out about a cutoff of 510 eV and end at 561, the one k-point (¼, ¼, ¼) and 0.01 eV of Gaussian smearing. A model of springs sketched routes for this step, with its possible partners and the sides from which they meet. A learned potential followed those, and proposed 2 routes. The meta-GGA r²SCAN took a single point at each one's top, and relaxed the ends of each, with all atoms free in a fixed lattice. It ran a climbing-image nudged elastic band of five inner images on 1 of them. That path dipped under an end, so it was run again from the dip. The screened hybrid HSE06 then relaxed that route's ends and band again. The values in the double range-separated hybrid HISS and the long-range corrected hybrid LC-ωPBE are single points on HSE06's structures. The values in r²SCAN+rVV10 and the GGA RPBE are single points on r²SCAN's structures. The periodic images of each stage's fitted dipole are removed by this study's own model of layered dielectrics. Every functional's start, top and end were solved with a search for lower electronic states. This is one step at one site of one model, and another mechanism can be lower. The energies have no vibrations, tunnelling or temperature.", "known_errors": "Against 10 measured activation energies of H₂'s reaction with dangling bonds and of the H's loss, with zero-point terms, HSE06 was 0.35 eV off on average (16% of their size). That missed our marks, but beat predicting no change between like cases. The others' mean misses were: HISS 0.36 eV (17%), r²SCAN 0.39 eV (18%). At the Si and Ge of a channel, its barriers counted from H₂ in the gas were on average 0.33 eV too low (21%), and its energies to free an H atom 0.48 eV too high (18%). Some of the measured barriers count from H₂ dissolved in the oxide, which could move that first error by 0.1 eV (6%) either way. Those are all in Si, SiGe, SiC or SiO₂, and no other material's, passivant's or step's energy was checked. In 162 cases drawn at random, a wider search from another seed found a top over 0.1 eV lower in r²SCAN for 11, by up to 1.05 eV (65% of its barrier). In 124 cases, VASP's r²SCAN barrier on the same structures differed by 0.01 eV on average (0.9%). A site alone was relaxed once from the clean stack's structure, with no search for lower forms. ", "notes": ["In HSE06 and r²SCAN the H that is given off ends bonded to Si90, and not as a free atom.", "In HSE06 and r²SCAN an atom over 5 Å away moves by over 0.4 Å between the ends, so the energies may include a change in the stack itself.", "In HSE06, HISS, LC-ωPBE, r²SCAN, r²SCAN+rVV10 and RPBE the end has spin or a change of bonds elsewhere in the stack. Its energy then depends on this thin cell, so no barrier or reaction energy uses it."], "conventions": "The reaction energy is the end's less the start's. Each is this route's own local minimum, with the reactants or the products side by side, and their lowest form can lie well under it. Atoms keep their numbers in the clean stack, but for added ones and the site's own H, which follow those, and z runs across the layers. Each near atom is given in one periodic image, so a bond may cross the cell's edge. An IAO charge is an atom's charge in our DFT code's intrinsic atomic orbitals.", "bonds_in_HSE06": {"broken": ["Si89–Si90", "H288–H289"], "formed": ["Si90–H289", "Si95–H288"]}, "barrier_eV": {"HSE06": 0.93, "HISS": 0.92, "LC-ωPBE": 0.91, "r²SCAN": 0.93, "r²SCAN+rVV10": 0.94, "RPBE": 1.04}, "eV over the neutral dangling bond alone and H₂ in the gas": {"start": {"HSE06": 0.02, "HISS": 0.0, "LC-ωPBE": 0.02, "r²SCAN": -0.05, "r²SCAN+rVV10": -0.15, "RPBE": 0.15}, "top": {"HSE06": 0.94, "HISS": 0.92, "LC-ωPBE": 0.92, "r²SCAN": 0.88, "r²SCAN+rVV10": 0.79, "RPBE": 1.19}}, "eV over the neutral passivated site alone and a free H atom": {"start": {"HSE06": -0.88, "HISS": -0.81, "LC-ωPBE": -0.76, "r²SCAN": -1.06, "r²SCAN+rVV10": -1.14, "RPBE": -0.96}, "top": {"HSE06": 0.05, "HISS": 0.1, "LC-ωPBE": 0.15, "r²SCAN": -0.13, "r²SCAN+rVV10": -0.2, "RPBE": 0.08}}, "reaction_energy_between_the_separated_parts_eV": {"HSE06": 0.89, "HISS": 0.82, "LC-ωPBE": 0.78, "r²SCAN": 1.01, "r²SCAN+rVV10": 0.99, "RPBE": 1.11}, "agreement_of_the_functionals": {"spread_of_the_barrier": "0.13 eV, or 14% of HSE06's barrier"}, "paths": {"HSE06": {"distance_along_it_angstrom": [0.0, 1.03, 2.2, 3.31, 4.27, 5.24, 6.25], "uncorrected_energy_eV": [0.0, 0.01, 0.04, 0.17, 0.93, -0.04, -0.38], "lengths_angstrom": {"Si89–Si90": [2.4, 2.4, 2.4, 2.4, 2.42, 2.99, 3.76], "Si90–H289": [3.76, 3.51, 3.14, 2.79, 2.76, 1.5, 1.49], "Si95–H288": [3.51, 3.01, 2.73, 2.24, 1.54, 1.48, 1.48], "H288–H289": [0.75, 0.75, 0.75, 0.76, 1.4, 2.37, 2.09]}}, "r²SCAN": {"distance_along_it_angstrom": [0.0, 1.23, 2.37, 3.41, 4.47, 5.43, 6.44], "uncorrected_energy_eV": [0.0, 0.02, 0.06, 0.16, 0.93, -0.03, -0.37], "lengths_angstrom": {"Si89–Si90": [2.41, 2.41, 2.41, 2.41, 2.42, 2.99, 3.77], "Si90–H289": [3.79, 3.47, 3.15, 2.75, 2.76, 1.51, 1.49], "Si95–H288": [3.63, 3.09, 2.73, 2.32, 1.54, 1.48, 1.48], "H288–H289": [0.74, 0.75, 0.75, 0.76, 1.42, 2.38, 2.1]}}}, "hydrogen's_vibrations_in_r²SCAN": {"moving_atoms_with_all_others_held": ["H288", "H289"], "harmonic_modes_per_cm": {"start": [106, 169, 187, 253, 313, 4387], "top": ["686i", 167, 272, 515, 681, 1810], "end": [596, 624, 787, 806, 2152, 2196], "H₂ in the gas": [4437]}, "zero_point_energy_to_add_eV": {"barrier": {"H": -0.122, "D": -0.086}, "top_over_H₂_in_the_gas": {"H": -0.06, "D": -0.04}, "reverse_barrier": {"H": -0.23, "D": -0.163}, "reaction_energy": {"H": 0.108, "D": 0.077}}}, "rates": {"about": "Estimates as (kT/h) exp(−barrier/kT), with any zero-point term above, and with no entropy or tunnelling. They are for atoms that already lie as at that end, so the supply of a reactant isn't in them. A barrier under 0.15 eV has none, nor has a path with no top between its ends, or an end that is held or that lies over a dip. The isotope ratio is from the harmonic partition functions of the modes above. An error of 0.1 eV is a factor of 18 at 125 °C, and of 6 at 400 °C.", "forward at 125 °C": {"log10_per_second": {"HSE06": 2.7, "HISS": 2.8, "LC-ωPBE": 2.9, "r²SCAN": 2.7, "r²SCAN+rVV10": 2.6, "RPBE": 1.3}, "spread_in_decades": 1.6, "rate_over_that_with_D_for_every_moving_H": 4.7}, "forward at 400 °C": {"log10_per_second": {"HSE06": 7.1, "HISS": 7.2, "LC-ωPBE": 7.2, "r²SCAN": 7.1, "r²SCAN+rVV10": 7.0, "RPBE": 6.3}, "spread_in_decades": 0.9, "rate_over_that_with_D_for_every_moving_H": 2.9}}, "electrons_in_HSE06": {"gap of Si, eV": 1.13, "start": {"iao_charges": {"H288": 0.01, "H289": -0.01, "Si95": 0.53}, "hirshfeld_spins": {"Si95": 0.58}, "localised orbitals over the valence edge of Si": [{"eV": -0.17, "spin": "up", "filling": 1.0, "largest_shares": {"Si95": 0.38, "Si84": 0.08, "Si85": 0.07}}]}, "top": {"iao_charges": {"H288": -0.08, "H289": -0.03, "Si95": 0.68}, "hirshfeld_spins": {"H289": 0.54, "Si95": 0.14}, "localised orbitals over the valence edge of Si": [{"eV": 1.44, "spin": "down", "filling": 0.0, "largest_shares": {"H289": 0.27, "Si95": 0.05, "H288": 0.05, "Si90": 0.05}}]}, "end": {"iao_charges": {"H288": -0.1, "H289": -0.12, "Si95": 0.68}, "hirshfeld_spins": {"Si89": 0.56}}}, "ends_in_HSE06": {"start": [{"atom": "H288", "bonds_angstrom": {"H289": 0.745}}, {"atom": "H289", "bonds_angstrom": {"H288": 0.745}}, {"atom": "Si95", "bonds_angstrom": {"O98": 1.656, "Si84": 2.337, "Si85": 2.339}, "bond_angles_degrees": [106.9, 108.8, 109.7]}], "end": [{"atom": "H288", "bonds_angstrom": {"Si95": 1.479}}, {"atom": "H289", "bonds_angstrom": {"Si90": 1.487}}, {"atom": "Si95", "bonds_angstrom": {"H288": 1.479, "O98": 1.649, "Si84": 2.341, "Si85": 2.345}, "bond_angles_degrees": [106.5, 106.7, 108.3, 108.5, 113.1, 113.5]}]}, "near_atoms_in_HSE06_angstrom": {"start": {"H289": [1.08, -1.25, 1.56], "H288": [0.7, -0.62, 1.68], "Si95": [1.68, 1.7, -0.77], "Si90": [-1.97, -1.93, -0.52], "O101": [-1.95, -1.75, 1.14], "Si81": [-2.65, -0.04, -1.88], "Si82": [-0.04, -2.68, -1.84], "Si85": [2.75, 0.05, -2.04], "Si84": [0.1, 2.79, -2.09], "O99": [2.76, -2.66, -0.19], "O98": [2.85, 2.78, -0.32], "Si94": [3.82, -1.48, -0.62], "Si93": [1.67, -3.8, -0.66], "Si240": [-2.04, -2.84, 2.37], "O201": [3.29, 1.21, 2.42], "O260": [1.25, 2.61, 3.15], "O263": [-0.73, 0.57, 4.2], "O105": [4.27, -0.68, 0.74], "O103": [-0.78, 4.5, 0.54], "O164": [-1.39, -2.41, 3.78], "O104": [1.11, -4.52, 0.69], "Si138": [4.19, -0.13, 2.26], "O191": [3.56, -1.29, 3.16], "Si215": [2.87, 2.53, 3.26], "O200": [1.65, -0.51, 4.75], "Si89": [-3.63, -3.63, -0.86], "O155": [1.76, -3.09, 3.96], "Si213": [2.61, -1.8, 4.36], "Si96": [4.0, 3.83, -0.86], "Si80": [4.16, 1.33, -3.45], "Si79": [1.45, 4.19, -3.4]}, "top, those over 0.1 Å from the start": {"H289": [0.0, 0.0, 0.0], "H288": [0.95, 0.97, 0.34]}, "end, those over 0.1 Å from the start": {"H289": [-0.26, -0.3, 0.13], "H288": [1.15, 1.19, 0.53], "Si90": [-1.29, -1.27, -0.33], "Si89": [-3.9, -3.93, -0.81]}}, "other_routes_in_r²SCAN": ["Its end relaxed to quite another structure."], "run_times": ["r²SCAN relaxation in our DFT code (287 atoms): 182 s on 16 vCPUs (AMD EPYC).", "r²SCAN single point with a search for lower states in our DFT code, 5 runs (286 to 288 atoms): 214 to 467 s each on 32 vCPUs (AMD EPYC, Intel Xeon).", "sketches of the reaction's routes from a model of springs: 5 s on 2 vCPUs (AMD EPYC).", "searches for saddles and their ends with a learned potential, and not DFT (288 atoms): 53 s on one shared H100.", "r²SCAN single point in our DFT code, 2 runs (288 atoms): 140 to 148 s each on 16 vCPUs (AMD EPYC).", "r²SCAN relaxation of a reaction's end in our DFT code, 7 runs (286 to 288 atoms): 280 to 846 s each on 16 vCPUs (AMD EPYC, Intel Xeon).", "r²SCAN elastic band in our DFT code, 2 runs (288 atoms): 2,648 to 4,432 s each on 32 vCPUs (AMD EPYC, Intel Xeon).", "HSE06 relaxation in our DFT code (287 atoms): 473 s on 32 vCPUs (AMD EPYC).", "HSE06 single point with a search for lower states in our DFT code, 5 runs (286 to 288 atoms): 55 to 79 s each on one H200.", "HSE06 relaxation of a reaction's end in our DFT code, 3 runs (286 to 288 atoms): 32 to 40 s each on one H200.", "HSE06 elastic band in our DFT code (288 atoms): 383 s on one H200.", "HISS single point with a search for lower states in our DFT code, 5 runs (286 to 288 atoms): 75 to 97 s each on one H200.", "RPBE single point with a search for lower states in our DFT code, 5 runs (286 to 288 atoms): 139 to 248 s each on 32 vCPUs (AMD EPYC, Intel Xeon).", "r²SCAN+rVV10 single point with a search for lower states in our DFT code, 5 runs (286 to 288 atoms): 145 to 407 s each on 32 vCPUs (Intel Xeon).", "LC-ωPBE single point with a search for lower states in our DFT code, 5 runs (286 to 288 atoms): 140 to 200 s each on one H200.", "r²SCAN displacements of hydrogen in our DFT code, 3 runs (288 atoms): 939 to 1,445 s each on 16 vCPUs (AMD EPYC, Intel Xeon)."]}